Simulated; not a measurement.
{"formula": "BaMgGa3", "space_group": "Cmcm", "property": "optical response and colour of a metal", "method": {"name": "r²SCAN", "program": "dft", "known_error": "In our tests on 21 metals, its reflectance near 633 nm missed the measured one by 4 percentage points in the median, but by 19 to 28 in copper, TiN and AuAl₂, and in an earlier test by 38 in VN."}, "notes": ["The spectrum is that of independent particles, without local fields or spin–orbit coupling. The free electrons' damping isn't calculated, but taken as 0.1 eV. The transitions between bands are smeared by 0.1 eV, and their lifetimes, which would smooth peaks and dips, are left out.", "A reflectance is a flat surface's at normal incidence, and the colour is that of its mirror reflection in daylight. They and ε are means over polarisations. The film is free-standing and has that mean ε, and the sunlight is AM1.5G. The sphere is far smaller than the wavelength, and a value for a range is a mean over photon energy. The dip is the lowest clear local minimum from 390 to 750 nm, and its place is only rough.", "The lowest plasmon is taken as the first energy at which ε₁ rises through zero with an ε₂ under 2, or under 5 if that zero is sharp. The strongest peak of energy loss can lie far higher. Over 8 eV ε₁ often grazes zero, so the plasmon can be many eV wide, and another zero could have counted. Its energy hasn't been tested against measurement."], "values": {"unscreened_plasma_energy_of_free_electrons_eV": 3.34, "least_unscreened_plasma_energy_over_polarisations_eV": 2.58, "polarisation_of_plasmon_and_onset": "along c", "lowest_plasmon_eV": 11.16, "interband_onset_eV": null, "reflectance_percent": {"450 nm": 54, "550 nm": 48, "633 nm": 50, "650 nm": 50}, "permittivity_at_633_nm": {"ε1": 2.1, "ε2": 18}, "dip_in_reflectance": {"wavelength_nm": 560, "reflectance_percent": 48}, "interband_ε2": {"0.5 eV": 50, "0.75 eV": 29, "1 eV": 21, "1.25 eV": 21, "1.5 eV": 19, "2 eV": 17, "3 eV": 13, "5 eV": 5.4}, "colour_CIELAB": {"L*": 75, "a*": 2, "b*": -4, "C*": 5}, "sunlight_absorbed_by_an_opaque_piece_percent": 47, "daylight_through_a_10_nm_film_percent": 25, "width_of_hyperbolic_range_eV": 0.0, "absorption_of_a_small_sphere_in_water_um2_per_um3": {"400 to 700 nm": 15, "700 to 1350 nm": 6.5}, "mean_interband_ε2_from_800_to_2500_nm": 25}, "structure": {"cell": {"a": 4.708, "b": 24.98, "c": 4.336}, "sites": [["Ba", "4c", 0, 0.0799, 0.25], ["Mg", "4c", 0, 0.7933, 0.25], ["Ga", "4c", 0, 0.3676, 0.25], ["Ga", "4c", 0, 0.4749, 0.25], ["Ga", "4c", 0, 0.6844, 0.25]], "relaxed_in": "r²SCAN", "starting_structure": "a calculated one from the Alexandria database"}, "ground_state": {"method": "r²SCAN", "program": "dft", "energy_above_hull_meV_per_atom": 92, "magnetic_order": "none"}, "notes_on_the_results": {"notes": ["The free electrons' plasma energy is 3.34 eV (2.9 along a, 2.6 along b and 4.3 along c). The plasmon is given for light polarised along c, where the crystal conducts best. That polarisation's ε₁ first rises through zero at 2.32 eV, but with an ε₂ of 18 that is too damped to count as a plasmon. The lowest zero that is sharp, or has little loss, is the plasmon at 11.16 eV.", "For light polarised along c, the ε₂ of the transitions between bands is already over 1 at 0.3 eV, the lowest energy that is looked at, so no onset is given. A clear window, in which it stays under 1 just above the plasmon, is looked for only where the plasmon lies under 5 eV.", "At 633 nm, by axis, ε is 2.3 + 12i along a, 6.2 + 22i along b and −2.2 + 19i along c. Depending on the polarisation, it reflects 43% along a, 51% along b and 55% along c, a contrast of 12 points.", "The absorption of a small sphere of it in water has no strong, clear peak between 0.5 and 5 eV, but rises to 104 μm² per μm³ by 5 eV. The sphere's plasmon needs ε₁ near −3.5 and a small ε₂.", "From 0.81 eV to 2.32 eV, ε₁ is negative for one polarisation and positive for another, and that is the widest of several such stretches. But to count as hyperbolic it has to be larger in size than ε₂ in both, and no such range is 0.05 eV wide. Within that stretch it comes nearest at 1.04 eV, where ε is −0.68 + 16i along a, 7.2 + 19i along b and −10 + 28i along c.", "The remaining notes are on the crystal's structure and ground state.", "The crystal lies 92 meV per atom above another structure of this formula, one built by analogy with a form of BaMgIn₃, in space group I-4m2."]}, "run_times": {"this_property": ["r²SCAN single point with independent-particle optics (10 atoms, 270 k-points, 143 bands, k·p interpolation between the k-points): 2.5 min on 4 vCPUs (Intel Xeon)."]}}